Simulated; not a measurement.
{"formula": "Fe2GaAl", "space_group": "P4/mmm", "property": "magnetic moments under pressure", "method": {"name": "r²SCAN, from cells of slightly less and more volume with the shape and atoms relaxed, at 0 K", "program": "dft", "known_error": "In our tests of r²SCAN on three strongly magnetic metals, the net moment's fall with pressure was within 12% of the measured one in two of them, but three times too small in YFe₂, and in 29 crystals whose d ln m/d ln V was 1 or more, another meta-GGA found no magnetic order in half, and typically differed by a factor of two in the rest."}, "notes": ["The remaining notes are on the crystal's structure and ground state.", "r²SCAN puts the magnetic metals Cr, Fe and Co too low in energy beside many of their compounds, so one that has been made can seem unstable, most of all where that element is among its competing phases.", "r²SCAN can give a metal moments that are too large, or that the real one lacks, and can choose the wrong order."], "values": {"log_moment_slope_with_log_volume": 0.77, "hydrostatic_bulk_modulus_GPa": 141}, "structure": {"cell": {"a": 5.226, "c": 7.5}, "sites": [["Fe", "8r", 0.2512, 0.2512, 0.2496], ["Ga", "1a", 0, 0, 0], ["Ga", "1b", 0, 0, 0.5], ["Ga", "2e", 0, 0.5, 0.5], ["Al", "1c", 0.5, 0.5, 0], ["Al", "1d", 0.5, 0.5, 0.5], ["Al", "2f", 0, 0.5, 0]], "relaxed_in": "r²SCAN", "starting_structure": "a calculated one from the Open Quantum Materials Database"}, "ground_state": {"method": "r²SCAN", "program": "dft", "energy_above_hull_meV_per_atom": 5, "magnetic_order": "antiferromagnetic"}, "notes_on_the_results": {"notes": ["With 2% less and more volume (steps of 0.02 in ln V), and the shape and atoms relaxed, in the same magnetic order, the pressure changes by +2.94 and −2.69 GPa, which is a bulk modulus of 141 GPa. Each 1% of volume changes a by 0.30% and c by 0.40%.", "The integral of the spin density's size, which is 1.39 μB per atom, changes by −1.56% when squeezed and by +1.53% when stretched, so d ln m/d ln V is 0.77.", "The remaining notes are on the crystal's structure and ground state.", "The crystal's relaxation began in space group Pm-3m with 16 atoms in the primitive cell, and didn't keep that symmetry."]}, "run_times": {"this_property": ["r²SCAN relaxation in a fixed cell, 7 runs (16 atoms, 490 k-points, spin-polarised): from 2.6 min to 9.2 min (both of those: 1 step) on 4 vCPUs (Intel Xeon), summing to 40 min."]}}